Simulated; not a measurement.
{"formula": "ZnGeAs2", "space_group": "I-42d", "property": "the elastic constants, and the bulk, shear and Young's moduli", "method": {"name": "small strains, starting from the crystal as relaxed in revPBE+D3", "program": "our DFT code", "run_in": "revPBE+D3", "as_run": ["Our DFT code strained the relaxed crystal, in revPBE+D3."], "in_general": "The cell is strained slightly along each independent direction, its atoms are relaxed, and the elastic constants are read from the stresses, in the ground state's own method and magnetic order. The moduli are Hill's means for a dense polycrystal at 0 K. They say how a perfect crystal gives at first, and nothing of when it yields or breaks. Our DFT code, VASP or ABINIT gives the forces and stresses, and our own scripts fit the constants to them. Outside our DFT code they also relax the atoms, and they correct VASP's stress for its cutoff."}, "notes": ["Our DFT code strained the relaxed crystal, in revPBE+D3."], "structure": {"cell": {"a": 5.64, "c": 11.136}, "sites": [["Zn", "4a", 0, 0, 0], ["Ge", "4b", 0, 0, 0.5], ["As", "8d", 0.2494, 0.25, 0.125]], "relaxed_in": "revPBE+D3", "starting_structure": "a measured one from the Crystallography Open Database"}, "values": {"bulk_modulus_in_GPa": 70, "shear_modulus_in_GPa": 40, "Young's_modulus_in_GPa": 100}, "notes_on_the_results": {"notes": ["Elastic constants in GPa (atoms relaxed under strains of about 1%, x along a and y in the plane of a and b): C₁₁ = 105, C₁₂ = 52.4, C₁₃ = 52.8, C₃₃ = 104, C₄₄ = 53.1, C₆₆ = 52.1.", "A polycrystal, by Hill's mean: bulk modulus 69.9 GPa, shear modulus 39.7 GPa, Young's modulus 100 GPa, Poisson's ratio 0.26."]}, "run_times": {"this_calculation": ["Our DFT code, revPBE+D3 relaxation in a fixed cell for the elastic constants, 4 runs (8 atoms, 12×12×12 k-mesh, 5 steps): 2.1 to 4.2 min each on 16 vCPUs (Intel Xeon), summing to 11 min."]}}